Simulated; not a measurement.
{"formula": "SiC", "crystal": "3C-SiC", "space_group": "F-43m", "property": "how much a point defect lowers the lattice thermal conductivity", "of": {"defect": "N between the atoms", "charge": 0, "unpaired_electrons": 1, "masses_amu": {"N": 14.0}, "1e20_per_cm3_as_percent_of_the_atoms": 0.1}, "series": ["Defects between the atoms in 3C-SiC, at a charge of 0, as scatterers of heat", "N between the atoms in 3C-SiC, at each charge, as a scatterer of heat", "N between the atoms in different crystals, at a charge of 0, as a scatterer of heat"], "method": {"programs": "VASP 6.6.1 for the forces, phono3py 4.13 for three-phonon scattering and the Boltzmann equation, FourPhonon 1.3 for four-phonon scattering, and our own scripts for the sum over the three lowest branches, isotope scattering (by Tamura's formula), relaxations, force constants and T-matrix", "steps": ["The defect's spin and starting structure were taken from a separate search of ours in VASP, among several structures. By that search's energies in r²SCAN, set against HSE06's band edges, this is its stable charge for Fermi levels from 1.25 to 2.23 eV above the valence-band top, in a gap of 2.23 eV.", "It was relaxed in r²SCAN in supercells of 64 and 216 sites, and from r²SCAN's structure in HSE06 and in PBEsol in 64, each at that method's own lattice constants, with its spin held. Since one k-point can distort a defect in the small supercell, r²SCAN relaxed it there with 4 symmetric ones, and the force that one alone then leaves was taken out of the other two methods' relaxations. Its distances and stretching constants are given for the large supercell in r²SCAN, and for the small one in the other two. ", "In each of those, force constants were calculated for the guest and its first neighbours, and for any far-moved or spin-bearing atoms and their neighbours, by moves of ±0.02 Å, with symmetry used for equivalent atoms. In r²SCAN's small supercell that was done for the nearest 16 atoms, out to about the second neighbours, and every method takes the outer ones' part from there. HSE06 and PBEsol take the change from the small supercell to the large one from r²SCAN. Further out, to about 8 Å, the change in the force constants comes from the defect's strain and the pure crystal's third-order constants.", "Each phonon's rate of scattering is the T-matrix's, which holds to all orders for one defect in an endless crystal (after Mingo and others, 2010). It's averaged over the defect's orientations, multiplied by the concentration, and added to the phonon's other rates. A rate that is given for a frequency is a weighted mean over the phonons within about 12% of it, each scaled to it as the fourth power (or within about 20% and as the square, for the pure crystal's). So near a sharp resonance it can be far from the rate at that very frequency. Mass and bonds interfere, so their separate parts don't add up to the whole. A resonance here is a frequency at which one scattering channel's phase shift rises through an odd multiple of π/2, where that channel scatters as strongly as it can. It may be sharp or very broad, and is counted only if the shift goes on by at least 0.1π before it falls back. The shifts are found with the crystal's spectrum smoothed over about 0.2% of its highest frequency, so a resonance that needs a sharper feature of that spectrum, such as a flat band's edge, isn't counted. In 200 tests on coarser grids of frequencies and wavevectors, 96% gave the same result within 3%. In the others the lowest resonance moved by up to 60%, or was found on only one grid.", "The pure crystal was relaxed in each method, at 0 K and with no thermal expansion. HSE06's was relaxed in r²SCAN with the hybrid's change in the forces and stress added, as found in a supercell of 64 atoms.", "Its harmonic force constants come from moving each atom by ±0.02 Å, in r²SCAN in a supercell of 216 atoms. HSE06's and PBEsol's are those, plus the method's own difference from r²SCAN in 64 atoms. Each supercell has one k-point, away from Γ, and a cutoff of 420 eV. The dipoles' long-range part has VASP's Born charges in PBEsol, and the electronic permittivity in r²SCAN from our DFT code. It's multiplied by 1.02 in HSE06 and 0.92 in PBEsol, as fitted to their distant force constants.", "Its third- and fourth-order constants were fitted to the forces in small, randomly shaken supercells, in r²SCAN and in PBEsol. HSE06 has no fit of its own. It takes r²SCAN's, with the third order multiplied by 1.02, the ratio of the two methods' cubic forces in one shaken supercell.", "The conductivity is the lattice's alone, with three-phonon, four-phonon and natural isotope scattering, and is a mean over directions unless one is named. Relaxation times were summed over a mesh of 29,791 wavevectors, except in the three lowest branches, which our own script summed over 6,000 distinct ones that crowd towards Γ. There the three- and four-phonon rates are interpolated, with the three-phonon ones near Γ calculated on meshes two and four times as fine. For longer waves than were calculated, both are taken to fall as the square of the frequency. What the full solution of the Boltzmann equation adds to the relaxation times' result was taken from a mesh of 9,261 wavevectors, and the tunnelling between branches was added."], "known_error": "This method missed our pass mark against measurements at 300 K. For 11 impurities that give few free carriers, r²SCAN's added thermal resistivity is typically off by a factor of 1.6, either way, where the mark was 1.5. The worst three are off by 2.5 to 3, and the conductivity itself typically by 22%. Of 21 pairs of their samples that differ clearly, 15 are in the right order. A twelfth impurity gave no result. No interstitial is in that check. The change in the force constants is cut off beyond the nearest atoms, in every method alike. Against r²SCAN's own forces for a frozen sound wave, on ten dopants, that put the bonds' part of the scattering off by about 10% in the middle of the acoustic band, and by a typical factor of 1.5 (2.7 at worst) at the lowest frequencies tested, either way. Against published calculations of 12 defects, r²SCAN's added resistivity is within 40% for nine. For three shallow dopants it's about two to four times smaller than theirs, which we haven't explained."}, "results": {"r²SCAN": {"mean_conductivity_at_300_K_W_per_m_K": {"pure": 477, "1e17 per cm³": 476, "1e18 per cm³": 464, "1e19 per cm³": 388, "1e20 per cm³": 221, "1e21 per cm³": 84.5}, "defects_per_cm3_that_lower_it_by": {"a tenth": 4.3e+18, "half": 7.9e+19}, "with_1e20_defects_per_cm3": {"fall_at_300_K_percent": 54, "added_thermal_resistivity_at_300_K_m_K_per_kW": 2.4, "conductivity_at_300_K_with_part_of_the_scattering_W_per_m_K": {"the change of the bonds alone, as if the guest had no mass": 236}, "other_conductivities_W_per_m_K": {"at 200 K": {"pure": 921, "with_defects": 327}, "at 400 K": {"pure": 317, "with_defects": 171}, "at 600 K": {"pure": 190, "with_defects": 120}, "with boundaries that limit free paths to 20 nm, at 300 K": {"pure": 37.9, "with_defects": 30.6}, "with boundaries that limit free paths to 100 nm, at 300 K": {"pure": 115, "with_defects": 67.1}, "with boundaries that limit free paths to 1000 nm, at 300 K": {"pure": 282, "with_defects": 114}}, "below_which_half_of_the_heat_is_carried_by_relaxation_times_at_300_K": {"frequency_THz": {"pure": 5.7}, "free_path_nm": {"pure": 470}}, "mean_scattering_rates_of_phonons_at_300_K_per_ns": {"2 THz": {"by_the_defects": 0.32, "by_their_bonds_alone": 0.29, "in_the_pure_crystal": 1.9}, "3 THz": {"by_the_defects": 2.2, "by_their_bonds_alone": 1.8, "in_the_pure_crystal": 9.2}, "4 THz": {"by_the_defects": 14, "by_their_bonds_alone": 8.6, "in_the_pure_crystal": 8.1}, "6 THz": {"by_the_defects": 130, "by_their_bonds_alone": 160, "in_the_pure_crystal": 25}, "8 THz": {"by_the_defects": 120, "by_their_bonds_alone": 110, "in_the_pure_crystal": 28}, "12 THz": {"by_the_defects": 75, "by_their_bonds_alone": 68, "in_the_pure_crystal": 100}}}, "lowest_resonance": {"frequency_THz": 4.9}, "the_guest's_neighbours": [{"to": "1 C", "distance_Å": 1.39, "stretching_constant_eV_per_Å2": 34.6}, {"to": "2 Si", "distance_Å": 1.7, "stretching_constant_eV_per_Å2": 20.5}], "principal_stiffnesses_against_moving_that_atom_alone_eV_per_Å2": {"N": [4.1, 42.9, 48.2]}}, "HSE06": {"mean_conductivity_at_300_K_W_per_m_K": {"pure": 517, "1e17 per cm³": 515, "1e18 per cm³": 500, "1e19 per cm³": 410, "1e20 per cm³": 224, "1e21 per cm³": 82.7}, "defects_per_cm3_that_lower_it_by": {"a tenth": 3.6e+18, "half": 6.6e+19}, "with_1e20_defects_per_cm3": {"fall_at_300_K_percent": 57, "added_thermal_resistivity_at_300_K_m_K_per_kW": 2.5, "conductivity_at_300_K_with_part_of_the_scattering_W_per_m_K": {"the change of the bonds alone, as if the guest had no mass": 240}, "other_conductivities_W_per_m_K": {"at 200 K": {"pure": 986, "with_defects": 325}, "at 400 K": {"pure": 344, "with_defects": 175}, "at 600 K": {"pure": 207, "with_defects": 125}, "with boundaries that limit free paths to 20 nm, at 300 K": {"pure": 39.1, "with_defects": 31.4}, "with boundaries that limit free paths to 100 nm, at 300 K": {"pure": 121, "with_defects": 69.4}, "with boundaries that limit free paths to 1000 nm, at 300 K": {"pure": 305, "with_defects": 118}}, "below_which_half_of_the_heat_is_carried_by_relaxation_times_at_300_K": {"frequency_THz": {"pure": 5.8}, "free_path_nm": {"pure": 510}}, "mean_scattering_rates_of_phonons_at_300_K_per_ns": {"2 THz": {"by_the_defects": 0.36, "by_their_bonds_alone": 0.33, "in_the_pure_crystal": 1.9}, "3 THz": {"by_the_defects": 2.5, "by_their_bonds_alone": 2.1, "in_the_pure_crystal": 8.5}, "4 THz": {"by_the_defects": 19, "by_their_bonds_alone": 10, "in_the_pure_crystal": 7.4}, "6 THz": {"by_the_defects": 140, "by_their_bonds_alone": 180, "in_the_pure_crystal": 22}, "8 THz": {"by_the_defects": 120, "by_their_bonds_alone": 110, "in_the_pure_crystal": 28}, "12 THz": {"by_the_defects": 77, "by_their_bonds_alone": 69, "in_the_pure_crystal": 91}}}, "lowest_resonance": {"frequency_THz": 4.7}, "the_guest's_neighbours": [{"to": "1 C", "distance_Å": 1.38, "stretching_constant_eV_per_Å2": 37.4}, {"to": "2 Si", "distance_Å": 1.69, "stretching_constant_eV_per_Å2": 21.3}], "principal_stiffnesses_against_moving_that_atom_alone_eV_per_Å2": {"N": [4.0, 43.5, 50.7]}}, "PBEsol": {"no_result": "Relaxed in PBEsol with one k-point, it left r²SCAN's structure, so it was relaxed again with 4 symmetric ones. Its force constants, which have one k-point, then leave a distortion unstable, along which it gains under 1 meV with the symmetric ones. So that is probably the single k-point's doing, and no harmonic scattering rates can be given."}}, "agreement": "At 300 K, 1e20 of these defects per cm³ lower the mean conductivity by 54% in r²SCAN and 57% in HSE06. So the methods agree closely on the added resistivity, whose largest value is 1.03 times the smallest. The lowest resonance is at 4.9 THz in r²SCAN and 4.7 THz in HSE06.", "structure": {"host": {"cell_in_Å": {"r²SCAN": {"a": 4.354}, "HSE06": {"a": 4.344}, "PBEsol": {"a": 4.358}}, "sites_in_r²SCAN": [["Si", "4a", 0.0, 0.0, 0.0], ["C", "4c", 0.25, 0.25, 0.25]], "starting_structure": "a measured one from the Crystallography Open Database"}, "the_guest's_place_in_r²SCAN_as_fractions_of_the_cell": [0.25, 0.75, 0.575], "nearby_atoms_in_r²SCAN_in_Å_from_the_guest_with_x_along_a_and_y_in_the_plane_of_a_and_b": [["N", 0.0, 0.0, 0.0], ["C", 0.0, 0.0, 1.39], ["Si", -1.13, -1.13, -0.55], ["Si", 1.13, 1.13, -0.55], ["Si", -1.17, 1.17, 2.07], ["Si", 1.17, -1.17, 2.07], ["C", -2.24, 0.0, -1.51], ["C", 0.0, 2.24, -1.51], ["C", 0.0, -2.24, -1.51], ["C", 2.24, 0.0, -1.51], ["Si", -1.1, 1.1, -2.55], ["Si", 1.1, -1.1, -2.55], ["C", 2.12, 2.12, 0.74], ["C", -2.12, -2.12, 0.74], ["C", -2.15, 2.15, 0.78], ["C", 2.15, -2.15, 0.78]]}, "notes": {"on all the methods": ["These values are for this defect alone, spread at random, with no clusters or precipitates. The higher concentrations may be far more than the crystal can dissolve.", "Scattering by the defect's spin, or by its hopping between equivalent distortions, is left out.", "Spin–orbit coupling is left out.", "In r²SCAN, the added resistivity at 1e20 per cm³ changes by 5% without the finest mesh of wavevectors, by relaxation times, and by 0.89% if the second neighbours' own force constants come from the strain alone.", "In the small supercell, one k-point leaves a force of up to 0.28 eV/Å in r²SCAN on the structure that was relaxed with several. So the defect feels its periodic images strongly there, and the other methods' differences from r²SCAN are less sure.", "The pure crystal's own force constants and scattering rates were calculated once beforehand, in 93 core-hours, which the runs below leave out."], "on r²SCAN": ["Left free, it lost some of the symmetry of r²SCAN's structure in the small supercell, but gained under 1 meV by that. The single k-point lacks that symmetry too and is the likely cause, so it was relaxed again with the symmetry held, and that is the structure used."], "on HSE06": ["Left free, it lost some of the symmetry of r²SCAN's structure in the small supercell, but gained under 1 meV by that. The single k-point lacks that symmetry too and is the likely cause, so it was relaxed again with the symmetry held, and that is the structure used."]}, "run_times": ["r²SCAN relaxation in VASP, 3 runs (65 to 217 atoms): 553 to 1,290 s each on 32 vCPUs (AMD EPYC, Intel Xeon).", "r²SCAN relaxation in VASP (65 atoms): 87 s on 16 vCPUs (Intel Xeon).", "r²SCAN force constants in VASP, 2 runs (65 atoms): 343 to 1,617 s each on 16 vCPUs (Intel Xeon).", "the change in the force constants, and the supercell's stability, 8 runs: 1 to 3 s each on 4 vCPUs (AMD EPYC, Intel Xeon).", "r²SCAN force constants in VASP, 4 runs (217 atoms): 1,534 to 2,564 s each on 32 vCPUs (AMD EPYC, Intel Xeon).", "the change in the force constants, matched between the supercells, 2 runs: 1 s each on 4 vCPUs (Intel Xeon).", "the T-matrix, and the Boltzmann equation in phono3py, 2 runs: 335 to 443 s each on 16 vCPUs (AMD EPYC).", "the scattering's phase shifts, for any resonances, 2 runs: 63 to 69 s each on 16 vCPUs (Intel Xeon).", "HSE06 relaxation in VASP, 2 runs (65 atoms): 374 to 452 s each on 16 vCPUs (Intel Xeon).", "HSE06 single point, with the orbitals' phases, in VASP (65 atoms): 173 s on 16 vCPUs (Intel Xeon).", "HSE06 force constants in VASP, 2 runs (65 atoms): 603 to 2,171 s each on 16 vCPUs (AMD EPYC, Intel Xeon).", "PBEsol relaxation in VASP, 5 runs (65 atoms): 37 to 464 s each on 16 vCPUs (AMD EPYC).", "PBEsol force constants in VASP, 5 runs (65 atoms): 270 to 533 s each on 16 vCPUs (AMD EPYC, Intel Xeon).", "PBEsol relaxation in VASP, 3 runs (65 atoms): 127 to 304 s each on 32 vCPUs (AMD EPYC, Intel Xeon)."]}